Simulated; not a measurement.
{"series": "Ions by the loss of OMe from WOₙ(OMe)2, in the gas", "what_changes": "the number of O ligands, n", "about": "These values are gathered from the members' own records, and the series may have further members that aren't given here. A pair of members is compared in the methods that have both. The methods disagree on it if two put it in opposite orders, each by more than any stated margin, and it's otherwise too close to tell if one is within that margin. Signs are counted likewise. A percentage is null where the mean size is within the margin. Agreement between methods doesn't show that they're right.", "quantities": [{"quantity": "the threshold at 0 K of dissociative attachment, with the electron on what is lost, in eV", "methods_and_checks": ["A threshold is the least energy that an electron has to bring for the parts at rest, with no barrier or resonance calculated, and a negative one means that the step gives out energy. Single points in PySCF, in a triple-zeta basis with diffuse functions (quadruple zeta for CCSD(T)), on ωB97X-D3(BJ) structures, with a shared spin–orbit shift and, unless the value is vertical, zero-point energy. A member may never have been made. Each ion has the lowest form that any start reached. Other isomers weren't searched for, and may lie lower. Thresholds of attachment aren't checked against measurements."], "members": [{"member": "e⁻ + W(OMe)2 → W(OMe) + OCH3⁻", "note": "The methods disagree on the spin of W(OMe)2: the singlet is lower in r²SCAN-D4, by up to 0.12 eV. The relaxed W(OMe)2 is taken as the triplet in every method. The methods disagree on the spin of W(OMe): the sextet is lower in PBE0-D3(BJ) and r²SCAN-D4, by up to 0.33 eV. The relaxed W(OMe) is taken as the quartet in every method.", "ωB97M-V": 3.7, "PBE0-D3(BJ)": 3.67, "r²SCAN-D4": 3.63, "B2GP-PLYP-D3(BJ)": 3.87, "CCSD(T)": 3.65}, {"member": "e⁻ + WO(OMe)2 → WO(OMe) + OCH3⁻", "ωB97M-V": 3.45, "PBE0-D3(BJ)": 3.24, "r²SCAN-D4": 3.29, "B2GP-PLYP-D3(BJ)": 3.6, "CCSD(T)": 3.43}, {"member": "e⁻ + WO2(OMe)2 → WO2(OMe) + OCH3⁻", "ωB97M-V": 3.07, "PBE0-D3(BJ)": 3.11, "r²SCAN-D4": 3.15, "B2GP-PLYP-D3(BJ)": 3.24, "CCSD(T)": 3.1}], "agreement": {"margin": 0.05, "all methods": {"on_each_member's_sign": {"agree": 3, "disagree": 0}, "on_each_pair's_order": {"agree": 3, "disagree": 0}}, "PBE0-D3(BJ) against ωB97M-V": {"on_each_member's_sign": {"agree": 3, "disagree": 0}, "on_each_pair's_order": {"agree": 3, "disagree": 0}, "mean_difference": -0.0667, "mean_absolute_difference_as_percent_of_the_mean_size": 2.7, "mean_absolute_difference_in_changes_between_members_as_percent_of_their_mean_size": 39.7}, "r²SCAN-D4 against ωB97M-V": {"on_each_member's_sign": {"agree": 3, "disagree": 0}, "on_each_pair's_order": {"agree": 3, "disagree": 0}, "mean_difference": -0.05, "mean_absolute_difference_as_percent_of_the_mean_size": 3.0, "mean_absolute_difference_in_changes_between_members_as_percent_of_their_mean_size": 38.1}, "B2GP-PLYP-D3(BJ) against ωB97M-V": {"on_each_member's_sign": {"agree": 3, "disagree": 0}, "on_each_pair's_order": {"agree": 3, "disagree": 0}, "mean_difference": 0.163, "mean_absolute_difference_as_percent_of_the_mean_size": 4.8, "mean_absolute_difference_in_changes_between_members_as_percent_of_their_mean_size": 3.2}, "CCSD(T) against ωB97M-V": {"on_each_member's_sign": {"agree": 3, "disagree": 0}, "on_each_pair's_order": {"agree": 3, "disagree": 0}, "mean_difference": -0.0133, "mean_absolute_difference_as_percent_of_the_mean_size": 1.0, "mean_absolute_difference_in_changes_between_members_as_percent_of_their_mean_size": 12.7}}}, {"quantity": "the threshold at 0 K of dissociative ionisation, in eV", "methods_and_checks": ["A threshold is the least energy that an electron has to bring for the parts at rest, with no barrier or resonance calculated, and a negative one means that the step gives out energy. Single points in PySCF, in a triple-zeta basis with diffuse functions (quadruple zeta for CCSD(T)), on ωB97X-D3(BJ) structures, with a shared spin–orbit shift and, unless the value is vertical, zero-point energy. A member may never have been made. Each ion has the lowest form that any start reached. Other isomers weren't searched for, and may lie lower. The check that follows covers only the members that are marked as within it. On 16 measured thresholds of dissociative ionisation (of halomethanes, three hydrides and three carbonyls), ωB97M-V is off by a mean of 0.25 eV (2.1%), which passes the limit of 3% that was set beforehand, as do its trends."], "members": [{"member": "e⁻ + W(OMe)2 → W(OMe)⁺ + OCH3 + 2 e⁻", "note": "The methods disagree on the spin of W(OMe)2: the singlet is lower in r²SCAN-D4, by up to 0.12 eV. The relaxed W(OMe)2 is taken as the triplet in every method.", "ωB97M-V": 12.35, "PBE0-D3(BJ)": 11.86, "r²SCAN-D4": 11.69, "B2GP-PLYP-D3(BJ)": 12.37, "CCSD(T)": 12.3}, {"member": "e⁻ + WO(OMe)2 → WO(OMe)⁺ + OCH3 + 2 e⁻", "note": "The singlet of WO(OMe)⁺ lies too close to its triplet to be sure of its spin.", "ωB97M-V": 12.66, "PBE0-D3(BJ)": 12.36, "r²SCAN-D4": 12.31, "B2GP-PLYP-D3(BJ)": 12.65, "CCSD(T)": 12.71}, {"member": "e⁻ + WO2(OMe)2 → WO2(OMe)⁺ + OCH3 + 2 e⁻", "ωB97M-V": 13.38, "PBE0-D3(BJ)": 13.2, "r²SCAN-D4": 13.18, "B2GP-PLYP-D3(BJ)": 13.24, "CCSD(T)": 13.31}], "agreement": {"margin": 0.05, "all methods": {"on_each_member's_sign": {"agree": 3, "disagree": 0}, "on_each_pair's_order": {"agree": 3, "disagree": 0}}, "PBE0-D3(BJ) against ωB97M-V": {"on_each_member's_sign": {"agree": 3, "disagree": 0}, "on_each_pair's_order": {"agree": 3, "disagree": 0}, "mean_difference": -0.323, "mean_absolute_difference_as_percent_of_the_mean_size": 2.5, "mean_absolute_difference_in_changes_between_members_as_percent_of_their_mean_size": 30.1}, "r²SCAN-D4 against ωB97M-V": {"on_each_member's_sign": {"agree": 3, "disagree": 0}, "on_each_pair's_order": {"agree": 3, "disagree": 0}, "mean_difference": -0.403, "mean_absolute_difference_as_percent_of_the_mean_size": 3.2, "mean_absolute_difference_in_changes_between_members_as_percent_of_their_mean_size": 44.7}, "B2GP-PLYP-D3(BJ) against ωB97M-V": {"on_each_member's_sign": {"agree": 3, "disagree": 0}, "on_each_pair's_order": {"agree": 3, "disagree": 0}, "mean_difference": -0.0433, "mean_absolute_difference_as_percent_of_the_mean_size": 0.4, "mean_absolute_difference_in_changes_between_members_as_percent_of_their_mean_size": 15.5}, "CCSD(T) against ωB97M-V": {"on_each_member's_sign": {"agree": 3, "disagree": 0}, "on_each_pair's_order": {"agree": 3, "disagree": 0}, "mean_difference": -0.0233, "mean_absolute_difference_as_percent_of_the_mean_size": 0.4, "mean_absolute_difference_in_changes_between_members_as_percent_of_their_mean_size": 11.7}}}, {"quantity": "the threshold at 0 K of dissociative attachment, with the electron on what remains, in eV", "methods_and_checks": ["A threshold is the least energy that an electron has to bring for the parts at rest, with no barrier or resonance calculated, and a negative one means that the step gives out energy. Single points in PySCF, in a triple-zeta basis with diffuse functions (quadruple zeta for CCSD(T)), on ωB97X-D3(BJ) structures, with a shared spin–orbit shift and, unless the value is vertical, zero-point energy. A member may never have been made. Each ion has the lowest form that any start reached. Other isomers weren't searched for, and may lie lower. Thresholds of attachment aren't checked against measurements."], "members": [{"member": "e⁻ + W(OMe)2 → W(OMe)⁻ + OCH3", "note": "The methods disagree on the spin of W(OMe)2: the singlet is lower in r²SCAN-D4, by up to 0.12 eV. The relaxed W(OMe)2 is taken as the triplet in every method.", "ωB97M-V": 4.42, "PBE0-D3(BJ)": 4.22, "r²SCAN-D4": 4.12, "B2GP-PLYP-D3(BJ)": 4.72, "CCSD(T)": 4.39}, {"member": "e⁻ + WO(OMe)2 → WO(OMe)⁻ + OCH3", "note": "The methods disagree on the spin of WO(OMe)⁻: the singlet is lower in r²SCAN-D4, by up to 0.06 eV. The relaxed WO(OMe)⁻ is taken as the triplet in every method.", "ωB97M-V": 3.4, "PBE0-D3(BJ)": 3.41, "r²SCAN-D4": 3.61, "B2GP-PLYP-D3(BJ)": 3.71, "CCSD(T)": 3.54}, {"member": "e⁻ + WO2(OMe)2 → WO2(OMe)⁻ + OCH3", "ωB97M-V": 2.44, "PBE0-D3(BJ)": 2.56, "r²SCAN-D4": 2.7, "B2GP-PLYP-D3(BJ)": 2.76, "CCSD(T)": 2.54}], "agreement": {"margin": 0.05, "all methods": {"on_each_member's_sign": {"agree": 3, "disagree": 0}, "on_each_pair's_order": {"agree": 3, "disagree": 0}}, "PBE0-D3(BJ) against ωB97M-V": {"on_each_member's_sign": {"agree": 3, "disagree": 0}, "on_each_pair's_order": {"agree": 3, "disagree": 0}, "mean_difference": -0.0233, "mean_absolute_difference_as_percent_of_the_mean_size": 3.2, "mean_absolute_difference_in_changes_between_members_as_percent_of_their_mean_size": 16.2}, "r²SCAN-D4 against ωB97M-V": {"on_each_member's_sign": {"agree": 3, "disagree": 0}, "on_each_pair's_order": {"agree": 3, "disagree": 0}, "mean_difference": 0.0567, "mean_absolute_difference_as_percent_of_the_mean_size": 7.5, "mean_absolute_difference_in_changes_between_members_as_percent_of_their_mean_size": 28.3}, "B2GP-PLYP-D3(BJ) against ωB97M-V": {"on_each_member's_sign": {"agree": 3, "disagree": 0}, "on_each_pair's_order": {"agree": 3, "disagree": 0}, "mean_difference": 0.31, "mean_absolute_difference_as_percent_of_the_mean_size": 9.1, "mean_absolute_difference_in_changes_between_members_as_percent_of_their_mean_size": 1.0}, "CCSD(T) against ωB97M-V": {"on_each_member's_sign": {"agree": 3, "disagree": 0}, "on_each_pair's_order": {"agree": 3, "disagree": 0}, "mean_difference": 0.07, "mean_absolute_difference_as_percent_of_the_mean_size": 2.6, "mean_absolute_difference_in_changes_between_members_as_percent_of_their_mean_size": 8.6}}}]}